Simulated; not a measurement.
{"formula": "Ni2InSe3", "space_group": "P-3m1", "property": "orbital make-up of the electronic states", "method": {"name": "r²SCAN, with Löwdin's projections of the states", "program": "our DFT code", "known_error": "In our tests on 61 crystals, our DFT code and VASP agreed within 0.05 eV on a centre and 1 point on a share nine times in ten, but another choice of orbitals often changes a share by 10 to 60% of itself, and typically moves a centre by 0.1 eV, or by 0.3 for an early metal's d and 0.7 for a metal's p."}, "notes": ["Our DFT code projects the states on free atoms' orbitals, made orthogonal by Löwdin's method, and our own script averages over energy, so counts and shares are approximate.", "A shell's centre is the mean energy of the middle 80% of its filled states, over all its element's atoms, and its marks are the means around their 10% and 90% points. Its count includes its share of the bonds, so a formally empty shell has one too.", "Energies are from the Fermi level, and states are counted down to −12 eV, or −17 for In 5s, In 5p and Se 4p. A shell may have gaps between its marks, so its centre is a mean and needn't be a level. Weight in a distant band can pull a mark far out, and the centre too.", "Densities of states are of both spins, and are converged to about 5%, except beside narrow peaks and in dips. Those at the Fermi level are averaged over about 0.1 eV, so beside a steep edge they take in its tail.", "The rest of the states lies in shells that aren't named, such as most elements' outer s, or in no orbital, as between the atoms. Most metals' empty p shells aren't projected on, so their neighbours' counts and shares take in part of that weight.", "These states are calculated without spin–orbit coupling, which would split In 5p and Se 4p.", "The remaining notes are on the crystal's structure and ground state.", "Without a U, r²SCAN can turn an insulating sulfide or selenide with moments into a metal, as r²SCAN did GaV₄S₈ in our tests, though most such metals had no gap in HSE06 either.", "r²SCAN can give a metal moments that are too large, or that the real one lacks, and can choose the wrong order."], "caution": "The crystal's structure or ground state is in some doubt; see the notes after the results.", "structure": {"cell": {"a": 7.129, "c": 5.191}, "sites": [["Ni", "1a", 0, 0, 0], ["Ni", "3e", 0.5, 0, 0], ["In", "2d", "1/3", "2/3", 0.3521], ["Se", "6i", 0.174, 0.826, 0.7669]], "relaxed_in": "r²SCAN", "starting_structure": "a calculated one from the Alexandria database"}, "values": {"filled_shells": {"Ni 3d": {"electrons_per_atom": 8.7, "centre_eV": -2.49, "lower_mark_eV": -4.3, "upper_mark_eV": -1.5}, "In 5s": {"electrons_per_atom": 1.5, "centre_eV": -4.96, "lower_mark_eV": -7.5, "upper_mark_eV": -1.0}, "In 5p": {"electrons_per_atom": 1.5, "centre_eV": null, "lower_mark_eV": null, "upper_mark_eV": -1.1}, "Se 4p": {"electrons_per_atom": 4.5, "centre_eV": -3.81, "lower_mark_eV": -6.3, "upper_mark_eV": -1.3}}, "states_at_the_fermi_level_per_eV_per_atom": 0.31, "mean_states_per_eV_per_atom_in_ranges_from_the_fermi_level": {"−1.5 to 0 eV": 0.46, "−0.3 to 0 eV": 0.27, "0 to 0.3 eV": 0.41, "0 to 1.5 eV": 0.54}, "shares_at_the_fermi_level_percent": {"Ni 3d": 38, "Se 4p": 37, "In 5p": 9, "In 5s": 9, "the rest": 7}, "states_at_the_fermi_level_per_eV_per_atom_of_its_element": {"Ni 3d": 0.35, "In 5s": 0.16, "In 5p": 0.17, "Se 4p": 0.23}}, "ground_state": {"method": "r²SCAN", "program": "our DFT code", "energy_above_hull_meV_per_atom": 56, "magnetic_order": "antiferromagnetic", "kind_of_order_is_decided_in_this_method": false}, "notes_on_the_results": {"notes": ["Part of In 5p lies far down, among the s bands, which pull its lower mark down to −14.3 eV, and can pull its centre too, which comes out at −5.14 eV, so neither is given as a value.", "Within 1.5 eV of the Fermi level the density of states, per eV and atom and averaged over about 0.1 eV, is highest (1.17) at the lower end of that range. Within 1.5 eV of the Fermi level it is lowest (0.25) at −0.35 eV.", "The remaining notes are on the crystal's structure and ground state.", "The magnetic order is undecided, since the states that were compared may fill their orbitals differently.", "Against the structure on which the magnetic orders were first compared, the lowest one's relaxation strains the crystal by up to 1.5% and shifts atoms by up to 0.04 Å."]}, "run_times": {"this_property": ["Our DFT code, r²SCAN single point with density of states (24 atoms, 105 k-points, 702-point k-mesh for the density of states, spin-polarised): 1.9 min on 16 vCPUs (AMD EPYC)."]}}